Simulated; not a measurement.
{"formula": "Cs3Rb2TlCl6", "space_group": "C2/m", "property": "relaxed structure and formation energy", "method": {"name": "r²SCAN+rVV10", "program": "our DFT code"}, "notes": ["A learned potential took the relaxation's first steps, and DFT finished it. No distortion of lower symmetry was looked for, except any that an order of spins or orbitals brings, so the crystal may be unstable against one.", "The values with spin–orbit coupling rest on a further run, with no atom moved. All the others leave it out. In our tests on six compounds, our DFT code and VASP differed by 0.01 eV per atom on average in the coupling's effect on the formation energy.", "The hull is built from a list of measured and predicted phases of these elements, in the same method. Most of those were relaxed by a learned potential and then loosely by DFT, which in a few left the potential's cell as it was.", "Without spin–orbit coupling, which lowers free atoms of Tl, Pb, Bi and Po, the cohesive energy is too high.", "A label such as Cs1 counts that element's sites, in the structure's order.", "The formation energy is relative to bcc Cs, bcc Rb, hcp Tl and Cl₂ molecules.", "Our list of phases has no other structure of this formula, so none was compared.", "Without spin–orbit coupling, the gap in r²SCAN+rVV10 of a halide of Tl or Pb is typically about 10% too narrow.", "With spin–orbit coupling a gap in r²SCAN+rVV10 is usually too narrow, so it needn't be nearer the real one than the gap without."], "values": {"formation_energy_eV_per_atom": -2.101, "energy_above_hull_meV_per_atom": 32, "cohesive_energy_eV_per_atom": 3.29, "band_gap_eV": 4.43, "gap_is_direct": false, "least_direct_gap_eV": 4.54, "density_g_per_cm3": 3.64, "volume_Å3_per_atom": 37.54, "magnetic_order": "none", "formation_energy_with_spin_orbit_eV_per_atom": -2.086, "band_gap_with_spin_orbit_eV": 4.16, "least_direct_gap_with_spin_orbit_eV": 4.26, "dimensions_of_bonding": 3, "is_polar": false, "nearest_neighbours_Å": {"Tl–Cl": 3.24, "Rb–Cl": 3.27, "Cs–Cl": 3.41}, "neighbours": {"Cs1 and Cs2": "6 Cl at 3.41 to 3.47 Å [CsCl₆ octahedron, angles 86 to 94°]", "Rb": "6 Cl (3 at 3.27, 2 at 3.28 and 1 at 3.29 Å) [RbCl₆ octahedron, angles 87 to 93°]", "Tl": "6 Cl (2 at 3.24 and 4 at 3.25 Å) [TlCl₆ octahedron, angles 87 to 93°]", "Cl1": "1 Tl at 3.24 Å, 2 Rb at 3.27 Å and 3 Cs (2 at 3.42 and 1 at 3.47 Å)", "Cl2": "3 Rb (2 at 3.28 and 1 at 3.29 Å) and 3 Cs (1 at 3.42 and 2 at 3.43 Å)", "Cl3": "2 Tl at 3.25 Å, 1 Rb at 3.27 Å and 3 Cs (1 at 3.41 and 2 at 3.45 Å)"}, "lowest_mixture_of_other_formulas": [{"formula": "CsCl", "space_group": "Pm-3m", "share_of_atoms": 0.5, "formation_energy_eV_per_atom": -2.341, "structure_is_from": "the Materials Project"}, {"formula": "RbCl", "space_group": "Pm-3m", "share_of_atoms": 0.333, "formation_energy_eV_per_atom": -2.282, "structure_is_from": "the Materials Project"}, {"formula": "TlCl", "space_group": "Pm-3m", "share_of_atoms": 0.167, "formation_energy_eV_per_atom": -1.214, "structure_is_from": "the Materials Project"}], "energy_above_that_mixture_meV_per_atom": 32}, "structure": {"cell": {"a": 20.667, "b": 4.726, "c": 9.491, "beta": 103.65}, "sites": [["Cs", "2a", 0, 0, 0], ["Cs", "4i", 0.3337, 0, 0.6642], ["Rb", "4i", 0.334, 0, 0.1669], ["Tl", "2c", 0, 0, 0.5], ["Cl", "4i", 0.1613, 0, 0.593], ["Cl", "4i", 0.1704, 0, 0.0755], ["Cl", "4i", 0.4965, 0, 0.2632]], "relaxed_in": "r²SCAN+rVV10", "before_relaxation": {"source": "a calculated one from the Alexandria database", "space_group": "C2/m", "cell": {"a": 21.13, "b": 4.848, "c": 9.693, "beta": 103.38}, "sites": [["Cs", "2a", 0, 0, 0], ["Cs", "4i", 0.3337, 0, 0.6656], ["Rb", "4i", 0.334, 0, 0.1681], ["Tl", "2c", 0, 0, 0.5], ["Cl", "4i", 0.1618, 0, 0.5901], ["Cl", "4i", 0.1696, 0, 0.0758], ["Cl", "4i", 0.4971, 0, 0.2621]]}}, "notes_on_the_results": {"notes": ["Through its 6 Cl, Tl shares edges with 2 Tl. That count leaves out Cs and Rb.", "The RbCl in the mixture lies 5 meV per atom below its usual form, which is in space group Fm-3m (COD 9009736).", "No moments survive from a start with parallel spins.", "The band gap is indirect, from the zone-boundary point k = (0.5, 0.5, −0.5) to the zone-boundary point k = (0, 0, 0.5). The least direct gap lies at the zone-boundary point k = (0, 0, 0.5). Here k is in the reciprocal axes of the conventional cell."], "on_the_method": {"known_error": "On compounds with a large volume per atom in our tests, it missed measured formation enthalpies by 0.06 eV per atom and volumes by 1.7% on average. Its competing phases and elements may have used any of our builds. Put on one zero, their energies agreed within 0.13 meV per atom in nine of ten, but about one magnetic run in fifty ended in another state."}}, "run_times": {"relaxation_and_ground_state": ["The learned potential PET-MAD, first guess at the structure, which DFT may not use (12 atoms): 9 s on 4 vCPUs (AMD EPYC).", "Our DFT code, r²SCAN+rVV10 single point, 2 runs (12 atoms): 8 s (15 k-points) and 47 s (24 k-points, spin-polarised) on 4 vCPUs (Intel Xeon).", "Our DFT code, r²SCAN+rVV10 relaxation, 2 runs (12 atoms): 14 s (96 k-points, 2 steps) and 17 s (24 k-points, 6 steps) on 16 vCPUs (Intel Xeon).", "Our DFT code, r²SCAN+rVV10 single point with band energies, 2 runs (12 atoms, 24 k-points): 12 s (bands at 75 k-points) and 14 s (bands at 54 k-points) on 16 vCPUs (Intel Xeon).", "Our DFT code, r²SCAN+rVV10 single point with band energies (12 atoms, 24 k-points, bands at 15 k-points): 39 s on 4 vCPUs (Intel Xeon).", "Our DFT code, r²SCAN+rVV10+SOC single point with band energies, 2 runs (12 atoms, 15 k-points): 14 s (bands at 11 k-points) and 22 s (with a search for the band edges over many further k-points) on 16 vCPUs (Intel Xeon).", "Together these used 32 vCPU-minutes."]}}